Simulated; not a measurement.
{"formula": "PdAu2Zn2", "space_group": "R-3m", "property": "optical response and colour of a metal", "method": {"name": "r²SCAN", "program": "dft", "known_error": "In our tests on 21 metals, its reflectance near 633 nm missed the measured one by 4 percentage points in the median, but by 19 to 28 in copper, TiN and AuAl₂, and in an earlier test by 38 in VN."}, "notes": ["The spectrum is that of independent particles, without local fields or spin–orbit coupling. The free electrons' damping isn't calculated, but taken as 0.1 eV. The transitions between bands are smeared by 0.1 eV, and their lifetimes, which would smooth peaks and dips, are left out.", "A reflectance is a flat surface's at normal incidence, and the colour is that of its mirror reflection in daylight. They and ε are means over polarisations. The film is free-standing and has that mean ε, and the sunlight is AM1.5G. The sphere is far smaller than the wavelength, and a value for a range is a mean over photon energy.", "r²SCAN puts the filled d bands of Au too high, so any transitions from them begin too low, in a true metal by some tenths of an eV.", "The lowest plasmon is taken as the first energy at which ε₁ rises through zero with an ε₂ under 2, or under 5 if that zero is sharp."], "caution": "The crystal's structure or ground state is in some doubt; see the notes after the results.", "values": {"unscreened_plasma_energy_of_free_electrons_eV": 6.92, "least_unscreened_plasma_energy_over_polarisations_eV": 5.24, "polarisation_of_plasmon_and_onset": "across c", "lowest_plasmon_eV": null, "interband_onset_eV": null, "reflectance_percent": {"450 nm": 47, "550 nm": 73, "633 nm": 77, "650 nm": 77}, "permittivity_at_633_nm": {"ε1": -14, "ε2": 12}, "interband_ε2": {"0.5 eV": 72, "0.75 eV": 48, "1 eV": 28, "1.25 eV": 21, "1.5 eV": 17, "2 eV": 11, "3 eV": 8.6, "5 eV": 5.5}, "plasmonic_quality_−ε1/ε2_at_633_nm": 1.2, "colour_CIELAB": {"L*": 87, "a*": -3, "b*": 21, "C*": 21}, "sunlight_absorbed_by_an_opaque_piece_percent": 27, "daylight_through_a_10_nm_film_percent": 38, "width_of_hyperbolic_range_eV": 0.0, "absorption_of_a_small_sphere_in_water_um2_per_um3": {"400 to 700 nm": 26, "700 to 1350 nm": 3.0}, "mean_interband_ε2_from_800_to_2500_nm": 35}, "structure": {"cell": {"a": 4.314, "c": 14.378}, "sites": [["Pd", "3a", 0, 0, 0], ["Au", "6c", 0, 0, 0.2126], ["Zn", "6c", 0, 0, 0.3976]], "relaxed_in": "r²SCAN", "starting_structure": "a calculated one from the Alexandria database"}, "ground_state": {"method": "r²SCAN", "program": "dft", "energy_above_hull_meV_per_atom": 16, "magnetic_order": "none"}, "notes_on_the_results": {"notes": ["The free electrons' plasma energy is 6.92 eV (7.6 across c and 5.2 along c). The plasmon is given for light polarised across c, where the crystal conducts best. That polarisation's ε₁ first rises through zero at 3.87 eV, but with an ε₂ of 6.3 that is too damped to count as a plasmon. That polarisation has no plasmon up to 24 eV.", "Up to 8 eV, the mean ε₂ of the transitions between bands has a local peak of 8.8 at 3.1 eV. For light polarised across c, the ε₂ of the transitions between bands is already over 1 at 0.3 eV, the lowest energy that is looked at, so no onset is given.", "At 633 nm, by axis, ε is −16 + 7.5i across c and −9.8 + 20i along c. Depending on the polarisation, it reflects 83% across c and 65% along c, a contrast of 18 points.", "The absorption of a small sphere of it in water has no strong, clear peak between 0.5 and 5 eV, but rises to 85 μm² per μm³ by 5 eV. The sphere's plasmon needs ε₁ near −3.5 and a small ε₂.", "From 5.97 eV to 6.42 eV, ε₁ is negative for one polarisation and positive for another, and that is the widest of several such stretches. But to count as hyperbolic it has to be larger in size than ε₂ in both, and no such range is 0.05 eV wide. Within that stretch it comes nearest at 6.16 eV, where ε is 0.17 + 4.5i across c and −0.94 + 4.7i along c.", "The remaining notes are on the crystal's structure and ground state.", "The crystal's relaxation began in space group C2/m with 5 atoms in the primitive cell, and ended within 0.03 Å of the higher symmetry of space group R-3m.", "Another structure of this formula, one from our own calculations in space group I4/mmm, lies 15 meV per atom below the crystal."]}, "run_times": {"this_property": ["r²SCAN single point with independent-particle optics (5 atoms, 800 k-points, 71 bands, k·p interpolation between the k-points): 2.1 min on 4 vCPUs (AMD EPYC)."]}}